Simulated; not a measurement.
{"formula": "Cs3AlO3", "space_group": "P2_1/c", "property": "elastic stiffness", "method": {"name": "r²SCAN, from the stresses under strains of about 1% with the atoms relaxed, at 0 K", "program": "our DFT code", "known_error": "In our tests of r²SCAN on semiconductors and insulators without moments, the bulk modulus was typically 6% from the measured one (167 crystals), and the shear modulus 4%, mostly too high (57)."}, "notes": ["The constants are the independent ones, in Voigt's notation, with x along a and y in the plane of a and b.", "The first three moduli are a polycrystal's, as Hill's means of Reuss's and Voigt's bounds, and they give the sound speeds and the Debye temperature. The hydrostatic bulk modulus is a single crystal's, in the limit of zero pressure. The minimum conductivity is Cahill's estimate of what vibrations alone would carry in the same solid fully disordered, at high temperature, and isn't the crystal's.", "An elastically stable crystal can still have unstable vibrations.", "The remaining notes are on the crystal's structure and ground state.", "The gap in r²SCAN is typically 20 to 30% too narrow, by our tests."], "values": {"bulk_modulus_GPa": 24.9, "shear_modulus_GPa": 9.9, "young_modulus_GPa": 26.1, "poisson_ratio": 0.33, "elastically_stable": true, "elastic_constants_GPa": {"C11": 51.2, "C12": 25.5, "C13": 12.6, "C22": 29.9, "C23": 15.8, "C33": 54.7, "C44": 8.7, "C55": 8.4, "C66": 11.6, "C15": -2.0, "C25": -5.5, "C35": -4.3, "C46": -2.5}, "density_g_per_cm3": 4.75, "hydrostatic_bulk_modulus_GPa": 22.8, "bulk_modulus_bounds_GPa": [22.8, 27.1], "shear_modulus_bounds_GPa": [8.5, 11.2], "universal_anisotropy_index": 1.8, "bulk_over_shear_modulus": 2.53, "young_moduli_along_x_y_z_GPa": [28.5, 13.6, 46.1], "linear_compressibilities_along_x_y_z_per_TPa": [2.96, 29.9, 11.0], "longitudinal_sound_speed_km_per_s": 2.83, "transverse_sound_speed_km_per_s": 1.44, "mean_sound_speed_km_per_s": 1.62, "debye_temperature_K": 167, "minimum_lattice_thermal_conductivity_W_per_m_K": 0.39}, "structure": {"cell": {"a": 7.922, "b": 12.763, "c": 7.209, "beta": 114.61}, "sites": [["Cs", "4e", 0.019, 0.1509, 0.4369], ["Cs", "4e", 0.2258, 0.0625, 0.0144], ["Cs", "4e", 0.4266, 0.6959, 0.6317], ["Al", "4e", 0.3592, 0.5446, 0.0138], ["O", "4e", 0.1731, 0.5994, 0.8032], ["O", "4e", 0.3346, 0.5614, 0.2421], ["O", "4e", 0.4142, 0.0892, 0.4678]], "relaxed_in": "r²SCAN", "starting_structure": "a calculated one from the Materials Project"}, "ground_state": {"method": "r²SCAN", "program": "our DFT code", "energy_above_hull_meV_per_atom": 0, "magnetic_order": "none"}, "notes_on_the_results": {"notes": ["The remaining notes are on the crystal's structure and ground state.", "An estimate puts this formula's other structure higher. It rests on a stored DFT result in ABINIT's r²SCAN, shifted by a fit to the scale of our DFT code's r²SCAN. Only the shift depends on a structure that a learned potential relaxed."]}, "run_times": {"this_property": ["Our DFT code, r²SCAN relaxation in a fixed cell for the elastic constants, 9 runs (28 atoms, 32 k-points): from 16 s (1 step) to 41 s (5 steps) on 16 vCPUs (AMD EPYC), summing to 5.0 min."]}}